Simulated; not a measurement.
{"formula": "Sc2O3", "space_group": "Ia-3", "property": "point defect", "of": {"defect": "C on O's site"}, "method": {"name": "r²SCAN supercell at one k-point, searched from several starting structures in PBEsol, relaxed in VASP, given its energies by single points in our DFT code, corrected for its size, and set against HSE06's band edges, with VASP's changes of energy in a larger supercell of 160 atoms", "program": "VASP 6.6.1 for the supercells' structures, with our DFT code for their energies, our DFT code for the band edges and the permittivity, and pydefect 0.10.1 for the correction", "known_error": "Twenty-four acceptors' levels were 0.26 eV from measured ones on average, and mostly too deep; formation energies were 0.5 eV off for Schottky and Frenkel pairs, nearly all in halides, and a like calculation of neutral oxygen vacancies was 0.8 eV off; those tests had no larger supercell, with which 21 acceptors' error fell from 0.22 to 0.16 eV. All those tests but the oxygen vacancies' had VASP's energies for the supercells, and not our DFT code's. The cells weren't relaxed again in our DFT code, which would usually change the energies only slightly."}, "notes": ["The remaining notes are on the crystal's structure and ground state.", "The gap in r²SCAN is typically 20 to 30% too narrow, by our tests."], "caution": "Some of these results are doubtful; see the notes after them.", "structure": {"cell": {"a": 9.836}, "sites": [["Sc", "8a", 0, 0, 0], ["Sc", "24d", 0.2859, 0, 0.25], ["O", "48e", 0.0955, 0.1415, 0.6312]], "relaxed_in": "r²SCAN", "starting_structure": "a measured one from the Crystallography Open Database"}, "values": {"host_band_gap_eV": 5.7, "stable_charges": null, "transition_levels": [{"charges": "+4/+2", "above_valence_band_eV": 2.58, "below_conduction_band_eV": 3.11}, {"charges": "+2/+1", "above_valence_band_eV": 2.94, "below_conduction_band_eV": 2.75}, {"charges": "+1/0", "above_valence_band_eV": null, "below_conduction_band_eV": null}, {"charges": "0/-1", "above_valence_band_eV": null, "below_conduction_band_eV": null}, {"charges": "-1/-2", "above_valence_band_eV": 3.77, "below_conduction_band_eV": 1.92}], "formation_energy_with_fermi_level_at_valence_band_top_eV": {"+4": -7.23, "+3": -4.64, "+2": -2.06, "+1": 0.88, "0": null, "-1": 7.15, "-2": 10.93}, "formation_energy_with_fermi_level_in_mid_gap_eV": null, "growth_for_these_energies": {"favours_the_defect": "most", "chemical_potentials_from_elements_at_0_K_eV": {"C": 0.0, "O": -5.35}, "in_equilibrium_with": ["elemental C", "solid Sc₂CO from our own calculations"]}, "unpaired_electrons": {"+4": 0, "+2": 2, "+1": 1, "0": 0, "-1": 1, "-2": 0}}, "ground_state": {"method": "r²SCAN", "program": "our DFT code", "energy_above_hull_meV_per_atom": 0, "magnetic_order": "none"}, "notes_on_the_results": {"notes": ["Charges from +4 to −2 were calculated, in a supercell of 80 atoms whose images lie 9.8 Å apart. There, at one mean-value k-point, away from Γ, VASP relaxed 55 defect structures with PBEsol, and then, with r²SCAN, the best at each charge that the defect held. A relaxation stops, often at its first step in the second functional, once it is predicted to gain under 4 meV more in the first or 8 meV in the second, and that gain is counted. One that runs out of steps may have up to 50 meV left. The size correction (after Kumagai and Oba) uses a static permittivity of 15.6.", "Aligned by the mean electrostatic potential, HSE06's valence-band top lies 0.68 eV below r²SCAN's, and its conduction-band bottom 0.57 eV above r²SCAN's, whose gap is 4.45 eV with the supercell's settings. Unless it is said below, a deep level stays put while those edges move, so its depth changes by that edge's shift.", "The formation energies and levels are from single points in our DFT code with r²SCAN, at the same k-point, on the structures that VASP relaxed: the perfect cell's and the defect's at charges of +4, +3, +2, +1, 0, −1 and −2. The elements' energies are our DFT code's too, as the chemical potentials are. The structures, the spins, the orbitals that decide which states count, the changes in the larger supercell and the relaxation that follows a capture are VASP's. So are r²SCAN's own gap and band edges above.", "With r²SCAN, VASP also relaxed the states that are stable or nearly so in a larger supercell, of 160 atoms whose images lie 13.9 Å apart, and corrected them likewise. That changed their energies by +0.11 eV at +4, +0.07 eV at +3, +0.05 eV at +2, −0.03 eV at +1, −0.04 eV at 0, +0.01 eV at −1 and +0.05 eV at −2. The results include those changes, while the structures, the relaxation that follows a capture and any other state's energy are the first cell's. Counting from the valence-band top, the first cell alone gave (+4/+2) at 2.61 eV; (+2/+1) at 3.02 eV; (+1/−1) at 3.12 eV; (−1/−2) at 3.74 eV. Not all of that is settled.", "The level (+4/+2) takes more than one electron at once, but there the charge +3 lies 0.01 eV higher, so near that a negative U isn't shown.", "At a charge of −2, it has 4 Sc at 2.04 to 2.13 Å, where O had 4 Sc at 2.08 to 2.16 Å. At a charge of −1, with one unpaired electron and 56% of the atoms' spin on one C, it has 4 Sc at 2.11 to 2.18 Å, where O had 4 Sc at 2.08 to 2.16 Å. At a charge of +1, with one unpaired electron and 52% of the atoms' spin on one C, it has 1 O at 1.42 Å and 2 Sc at 2.15 to 2.30 Å, where O had 4 Sc at 2.08 to 2.16 Å (of which 2 Sc are now 2.33 to 3.01 Å away), and lies 0.8 Å off the site. At a charge of +2, with two unpaired electrons and 52% of the atoms' spin on one C, it has 1 O at 1.33 Å and 1 Sc at 2.22 Å, where O had 4 Sc at 2.08 to 2.16 Å (of which 3 Sc are now 2.41 to 3.19 Å away), and lies 0.9 Å off the site. At a charge of +4, it has 2 O at 1.31 Å, where O had 4 Sc at 2.08 to 2.16 Å (of which 4 Sc are now 2.43 to 4.40 Å away), and lies 2.0 Å off the site.", "The following capture's numbers are only for information, and aren't settled, since the energy of one of its two charges isn't. At a charge of 0 the defect can capture an electron from the conduction-band bottom, which frees 2.88 eV. The atoms then move, and give 2.87 eV to phonons, so the emission peaks at 0.00 eV. Of that relaxation, 0.23 eV is the correction for the cell's size, mostly for the ions' polarisation beyond it. The motion and its forces are only those within the cell. By the forces that set off that motion, the phonons' mean energy is 17 meV, and so the Huang–Rhys factor is 169. That makes the band 0.52 eV wide at half its height in the cold, and 0.92 eV at 300 K. The two states' parabolas cross 0.00 eV up, which is the classical barrier to capture without light. Any error in HSE06's gap passes into these energies. This capture is at the level (0/−1), 2.82 eV above the valence-band top and 2.88 eV below the conduction-band bottom. That isn't among the levels above, since the state at a charge of 0 misses being stable by 0.32 eV where it comes nearest. In that state, it has 1 O at 1.57 Å and 3 Sc at 2.11 to 2.27 Å, where O had 4 Sc at 2.08 to 2.16 Å (of which 1 Sc is now 3.19 Å away), and lies 1.0 Å off the site. Stiff modes rule the phonons' mean energy, so the Huang–Rhys factor is a lower bound. In our tests in GaN, this method's emission peaks were 0.15 to 0.9 eV too low.", "The closed shell at a charge of 0 came out unstable beside a stable open one, from whose structure it wasn't started. So a lower form or spin of it may have been missed, and its energy and levels aren't settled. That charge may be the lowest in mid-gap, so the energy there isn't settled.", "These numbers aren't settled, and are only for information. The charges that came out stable are +4, +2, +1, −1 and −2. With the Fermi level at the valence-band top, the formation energy came out at 4.33 eV at a charge of 0. Counted from the valence-band top, the runs put the level (+1/−1) at 3.14 eV. In mid-gap the formation energy came out at 3.63 eV.", "O₂ is taken as no richer than at 1000 K and 1 bar, and all else is at 0 K. With the Fermi level less than 1.81 eV above the valence-band top, or less than 0.23 eV below the conduction-band bottom, its energy is below zero, so it would form until it had pushed the Fermi level back.", "The size correction reaches 1.9 eV in the first supercell, so the energy at a charge of +4 is less sure. No charge more positive than +4 was calculated, though it may reach one, so a level may be missing, and the formation energy too high. Each charge's spin was chosen in PBEsol, at a k-point that splits degenerate levels, so a higher one may be the true one. At a charge of +4 it has moved so far that it is really an interstitial beside a vacancy. Only the nearest neighbours are listed, so longer bonds may be left out. HSE06 often makes so wide a gap too narrow, by a few tenths of an eV or, in the widest, by over 2 eV, so levels may lie further from one edge or both than is given, and one just inside the true gap may be missed. The edges' error also passes into the formation energies of charged states, and of those with a shallow or localised carrier.", "The remaining notes are on the crystal's structure and ground state.", "Only estimates put some other structures of this formula higher, so one may still be lower. They rest partly on a stored DFT result in ABINIT's r²SCAN, shifted by a fit to the scale of our DFT code's r²SCAN, and partly on a structure that a learned potential relaxed, and DFT didn't."]}, "run_times": {"this_property": ["Our DFT code, r²SCAN single point, 9 runs: from 9 s (40 atoms, 3×3×3 k-mesh) to 63 s (80 atoms, 1 k-point, spin-polarised, charged cell) on 4 vCPUs, summing to 5.8 min.", "Our DFT code, HSE06 single point with band energies (40 atoms, 3×3×3 k-mesh, bands at 3 k-points): 2.1 min on 16 vCPUs (AMD EPYC).", "Our DFT code, r²SCAN single point with band energies (40 atoms, 4×4×4 k-mesh, bands at 4 k-points): 6 s on 16 vCPUs (AMD EPYC).", "Our DFT code, r²SCAN DFPT Γ-point phonons, permittivity and Born charges with their ground state (40 atoms, 3×3×3 k-mesh, further k-points of its own for the field's response): 77 s on 16 vCPUs (AMD EPYC).", "pydefect, finite-size charge corrections, 57 runs: 2 to 4 s each on 4 vCPUs, summing to 2.3 min.", "Its runs, timed or not, include those on the perfect crystal, and any on an element, but not those behind its hull of competing phases."]}}